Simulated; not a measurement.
{"formula": "Cu2CdSiTe2Se2", "space_group": "Fmm2", "property": "point defect", "of": {"defect": "Cd vacancy"}, "method": {"name": "DD-RSH-CAM supercell at one k-point, with the atoms held where r²SCAN+rVV10 left them after a search in PBEsol, and corrected for its size", "program": "VASP 6.6.1, with our DFT code for the band gap and the permittivities, our DFT code for the step to the valence-band top, and pydefect 0.10.1 for the correction", "known_error": "This sort of defect wasn't checked systematically, but donors' levels deeper than 0.1 eV were 0.4 eV from measured ones on average, and anion vacancies' 0.2 eV. Any check of this hybrid's levels against measurement, here or in the notes, used r²SCAN's step from the supercell's highest filled level to the valence-band top. None was repeated with the hybrid's own step, which is used here. That step is calculated in our DFT code, and is taken to be the same in VASP."}, "notes": ["Charges from +2 to −2 were calculated, in a supercell of 48 atoms whose images lie 11.0 Å apart. There, at one mean-value k-point, away from Γ, VASP relaxed eleven defect structures with PBEsol, and then, with r²SCAN+rVV10, the best at each charge that the defect held. A relaxation stops, often at its first step in the second functional, once it is predicted to gain under 4 meV more in the first or 8 meV in the second, and that gain is counted. One that runs out of steps may have up to 50 meV left. The size correction (after Kumagai and Oba) uses a static permittivity of 11.5 to 12.5 by axis.", "At a charge of 0 or above, the vacancy's holes can bond the anions around it in many ways. So further starting structures brought those anions together, or moved one towards the empty site. The most promising new structures, if any, were also relaxed in r²SCAN+rVV10, and count where it finds them clearly lower. A still lower one isn't ruled out.", "The remaining notes are on the crystal's structure and ground state.", "r²SCAN+rVV10 puts Cu's and Ag's filled d levels too high, so such a compound's gap is typically 0.6 to 1.1 eV too narrow, and can close."], "caution": "Some of these results are doubtful; see the notes after them.", "values": {"host_band_gap_eV": 1.46, "stable_charges": [0, -1, -2], "further_charges_may_be_stable": true, "transition_levels": [{"charges": "0/-1", "above_valence_band_eV": null, "below_conduction_band_eV": null}, {"charges": "-1/-2", "above_valence_band_eV": null, "below_conduction_band_eV": null}]}, "structure": {"cell": {"a": 8.347, "b": 8.419, "c": 11.27}, "sites": [["Cu", "8b", 0.25, 0.25, 0], ["Cd", "4a", 0, 0, 0.2271], ["Si", "4a", 0, 0, 0.7296], ["Te", "8c", 0, 0.2308, 0.8715], ["Se", "8d", 0.2215, 0, 0.6047]], "relaxed_in": "r²SCAN+rVV10", "starting_structure": "a calculated one from the Open Quantum Materials Database"}, "ground_state": {"method": "r²SCAN+rVV10", "program": "our DFT code", "energy_above_hull_meV_per_atom": 32, "magnetic_order": "none"}, "notes_on_the_results": {"notes": ["VASP then ran DD-RSH-CAM on two of the defect's structures and on the perfect cell, with the atoms held. Those are the states that were stable in r²SCAN or might become so, and the hybrid hasn't tested any other charge. The valence-band top is the perfect cell's highest level, moved by DD-RSH-CAM's own step from its k-point to the true top, and the gap of 1.5 eV is DD-RSH-CAM's by our DFT code. These values leave out spin–orbit coupling, which narrows the ground state's gap by 0.09 eV. The step from the perfect cell's highest filled level to the valence-band top is 0.26 eV, by two DD-RSH-CAM runs in our DFT code on r²SCAN+rVV10's structures: the perfect supercell at its one k-point, and the crystal's own cell on a k-mesh. Having only one k-point shifts that level, usually downwards through the exact exchange, and counting the step from it cancels that error. DD-RSH-CAM's share of exact exchange falls from 100% at short range to 10% at long range, which is the inverse of the crystal's electronic permittivity, and is half way between at 0.4 Å. In our tests DD-RSH-CAM gives Cu₂O its measured gap, but makes those of CuCl, CuBr and CuI 0.5 to 0.8 eV too wide.", "A carrier is widely spread in the hybrid. In so small a cell its exchange with itself and the size correction then make its level too deep, so that isn't settled. In our tests such acceptors came out 0.15 to 0.35 eV deeper than measured.", "As the Fermi level rises through the gap, the defect's charge goes from 0 to −1, then −2. (0/−1) isn't settled: at a charge of 0, a further hole may well be held like the one before it, but this method can't show by how much. (−1/−2) isn't settled, and came out 0.44 eV above the valence-band top and 1.01 eV below the conduction-band bottom. It isn't known whether the defect can turn positive.", "Counting from the valence-band top, the study from r²SCAN+rVV10's energies, in HSE06's gap of 1.2 eV, has (0/−1) shallow, about 0.044 eV from the valence-band top by a hydrogen-like model; (−1/−2) shallow, about 0.18 eV from the valence-band top by a hydrogen-like model.", "At a charge of −2, its 2 nearest Se (at first 2.70 Å away) move about 0.1 Å inwards, and its 2 nearest Te (at first 2.79 Å away) move about 0.35 Å inwards. At a charge of −1, with one unpaired electron and 47% of the atoms' spin on five Te and one Se, its 2 nearest Se (at first 2.70 Å away) move about 0.1 Å inwards, and its 2 nearest Te (at first 2.79 Å away) move about 0.35 Å inwards.", "At a charge of −1 a carrier has a wide orbital, which in so small a cell gains up to 0.18 eV too much by exchange with itself, so it may be bound that much less."]}, "run_times": {"this_property": ["Our DFT code, r²SCAN DFPT permittivity and Born charges with their ground state (8 atoms, 200 k-points, further k-points of its own for the field's response): 70 s on 16 vCPUs (AMD EPYC).", "Our DFT code, RPA@r²SCAN dielectric matrix at one q-point with its ground state (8 atoms, 4 k-points, 826 empty bands, 150 eV screening cutoff): 30 s on 16 vCPUs (AMD EPYC).", "Our DFT code, DD-RSH-CAM single point (8 atoms, 75 k-points): 50 s on 16 vCPUs (AMD EPYC).", "Our DFT code, DD-RSH-CAM's screened stand-in single point with band energies (8 atoms, 75 k-points, bands at 1 k-point): 92 s on 16 vCPUs (AMD EPYC).", "Our DFT code, r²SCAN single point, 2 runs (8 atoms): 12 s (4×4×4 k-mesh) and 23 s (200 k-points) on 4 vCPUs (AMD EPYC).", "Our DFT code, r²SCAN single point with band energies, 4 runs (8 atoms): from 16 s (5×5×5 k-mesh, bands at 4 k-points) to 46 s (128 k-points, bands at 110 k-points) on 4 vCPUs (AMD EPYC), summing to 99 s.", "Our DFT code, HSE06 single point with band energies (8 atoms, 75 k-points, bands at 1 k-point): 63 s on 16 vCPUs (AMD EPYC).", "Our DFT code, r²SCAN DFPT Γ-point phonons, permittivity and Born charges with their ground state (8 atoms, 200 k-points, further k-points of its own for the field's response): 97 s on 16 vCPUs (AMD EPYC).", "pydefect, finite-size charge corrections, 8 runs: 2 to 3 s each on 4 vCPUs (AMD EPYC), summing to 19 s.", "Our DFT code, DD-RSH-CAM single point of the perfect supercell for the step to the valence-band top (48 atoms, 1 k-point): 15 s on 16 vCPUs (Intel Xeon).", "Our DFT code, DD-RSH-CAM single point with band edges for the step to the valence-band top (8 atoms, 125 k-points): 37 s on 16 vCPUs (Intel Xeon).", "Its runs, timed or not, include those on the perfect crystal, and the semilocal search for the defect's structures."]}}